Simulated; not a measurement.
{"formula": "Ni2MnSn", "space_group": "Fm-3m", "property": "magnetic ground state among collinear orders", "method": {"name": "r²SCAN", "program": "dft", "known_error": "On metals of V to Ni other than oxides and halides in our tests, it told rightly whether a magnet has a net moment or is an antiferromagnet in 82 of 96, made strong magnets' net moments 14% too large on average, and gave moments to 13 of 22 that have no magnetic order."}, "notes": ["The moments are spins alone, and a site's is that within a sphere whose radius is about 0.4 of its atom's shortest bond.", "The values with spin–orbit coupling rest on a further run, with no atom moved and the spins started along c. All the others leave it out.", "Moments that are too large can reverse the polarisation's sign, as they do in iron.", "In our tests r²SCAN made most magnetic metals' net moments too large, a few by over half. A weak moment can be several times too large, and even a large one may not be real."], "caution": "Some of these results are doubtful; see the notes after them.", "values": {"magnetic_order": "ferromagnetic", "kind_of_order_is_decided_in_this_method": true, "net_moment_μB_per_formula_unit": 4.43, "magnetisation_T": 0.95, "site_moments_μB": {"Ni": 0.29, "Mn": 3.84}, "spin_polarisation_at_fermi_level_percent": -22, "with_spin_orbit": {"sizes_of_spin_moments_μB": {"Ni": 0.31, "Mn": 3.85}, "net_spin_moment_μB_per_formula_unit": 4.46}, "without_it_on_the_same_k_points": {"sizes_of_spin_moments_μB": {"Ni": 0.31, "Mn": 3.85}, "net_spin_moment_μB_per_formula_unit": 4.47}, "list_of_orders": [{"order": "parallel spins", "energy_meV_per_magnetic_atom": 0}, {"order": "spins opposed in 1/4 of the Mn–Mn pairs at 4.26 Å and half at 6.02 Å", "energy_meV_per_magnetic_atom": 46}, {"order": "spins opposed in half of the Mn–Mn pairs at 4.26 Å and all at 6.02 Å", "energy_meV_per_magnetic_atom": 88}, {"order": "spins opposed in 2/3 of the Mn–Mn pairs at 4.26 Å and 1/3 at 6.02 Å", "energy_meV_per_magnetic_atom": 89}]}, "measured": ["The measured magnetic order of its Mn atoms is ferromagnetic, at 3 K, by SQUID magnetometry, on a polycrystal (Malik et al., arXiv:2201.05283, 2022).", "The measured net moment is 4.05 μB per formula unit (quoted by Kurtulus et al., arXiv:cond-mat/0406588, 2004).", "A real order can be non-collinear, or repeat over a longer distance than any of the few arrangements that are calculated.", "A measured moment includes the orbital part, which a calculation without spin–orbit coupling leaves out.", "Measured: saturation magnetisation 0.754 T (full Heusler, approximate value).", "Measured: saturation moment per atom 0.97 μB (low-temperature magnetization).", "Measured: saturation moment per atom 1.02 μB.", "Measured: saturation moment per atom 1.002 μB (low-temperature magnetization)."], "structure": {"cell": {"a": 6.019}, "sites": [["Ni", "8c", 0.25, 0.25, 0.25], ["Mn", "4a", 0, 0, 0], ["Sn", "4b", 0.5, 0.5, 0.5]], "relaxed_in": "r²SCAN", "starting_structure": "a measured one from the Crystallography Open Database"}, "ground_state": {"method": "r²SCAN", "program": "dft", "energy_above_hull_meV_per_atom": 10}, "notes_on_the_results": {"notes": ["By their coarse meshes of k-points, the list's energies can be several meV off.", "The polarisation is averaged over about 0.1 eV, and is negative since it favours the minority spin.", "This is the lowest state found from five collinear starts. The list's distances and energies, per Mn, are from rougher runs with fewer k-points, on the structure relaxed from parallel spins. With the two compared states relaxed and with the full k-points, the best other state of short period lies 83 meV per Mn higher. An order that turns over less often, as with two layers up and two down, lies closer to parallel spins, at +46 meV per Mn in the rougher runs, but isn't counted as the best other state. The list leaves out further states, from +119 up."]}}